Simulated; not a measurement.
{"formula": "AcNiF6", "space_group": "C2/m", "property": "band gap", "method": {"name": "HSE06, without phonons or spin–orbit coupling, but for the values that name the coupling", "program": "dft", "known_error": "In our tests on 44 magnetic insulators of 3d metals, HSE06 missed the measured gap, mostly an edge of absorption, by 0.7 eV on average, and was usually too wide."}, "notes": ["The least direct gap is taken within one spin.", "Excitations within a partly filled d shell can absorb light far below this gap.", "That is with the moments along c, and is only an estimate, since a magnet's band edges may be other states in the two methods.", "Coordinates of k are in the reciprocal axes of the conventional cell.", "The remaining notes are on the crystal's structure and ground state.", "r²SCAN+U can choose the wrong magnetic order, or give one to a crystal that really has none.", "With a U, an order of the d orbitals can distort a crystal far more than it really does."], "caution": "The crystal's structure or ground state is in some doubt; see the notes after the results.", "structure": {"cell": {"a": 5.969, "b": 7.012, "c": 4.939, "beta": 102.94}, "sites": [["Ni", "2a", 0, 0, 0], ["Ac", "2d", 0, 0.5, 0.5], ["F", "4i", 0.2841, 0, 0.9457], ["F", "8j", 0.1084, 0.1817, 0.2872]], "relaxed_in": "r²SCAN+U (U = 2.4 eV on Ni)", "starting_structure": "a calculated one from the Open Quantum Materials Database"}, "values": {"band_gap_eV": 2.66, "gap_type": "indirect", "valence_top_at": "zone-boundary point k = (0, 0, 0.5)", "conduction_bottom_at": "Γ", "least_direct_gap_eV": 2.82, "least_direct_gap_at": "zone-boundary point k = (0, 1, 0)", "band_gap_with_spin_orbit_eV": 2.66, "sizes_of_the_largest_moments_within_atomic_spheres_μB": {"Ni": 0.84}}, "ground_state": {"method": "r²SCAN+U", "program": "dft", "energy_above_hull_meV_per_atom": 0, "band_gap_eV": 0.85, "band_gap_with_spin_orbit_eV": 0.85, "magnetic_order": "ferromagnetic", "kind_of_order_is_decided_in_this_method": false}, "notes_on_the_results": {"notes": ["Both edges belong to the majority spin.", "Spin–orbit coupling doesn't change the gap in r²SCAN+U on this structure, and so is taken not to change HSE06's.", "The remaining notes are on the crystal's structure and ground state.", "The crystal's relaxation began in space group R-3m with 8 atoms in the primitive cell, and didn't keep that symmetry.", "The magnetic order is undecided, since the lowest states are too close to rank with confidence."]}, "run_times": {"this_property": ["HSE06 single point with band energies (8 atoms, 75 k-points, bands at 6 k-points, spin-polarised): 55 s on 16 vCPUs (Intel Xeon)."]}}